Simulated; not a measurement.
{"formula": "RbBiHgI6", "space_group": "P312", "property": "Bader charges", "method": {"name": "r²SCAN+rVV10, with Bader's analysis of the density", "program": "our DFT code", "known_error": "In our tests on over 100 crystals, our DFT code's and VASP's mean charges of an element differed by 0.01 e in the median, and by about 0.3 e at most, in perchlorates, where our DFT code's match a calculation with all the electrons."}, "notes": ["A Bader charge is not an oxidation state: in a salt it's usually smaller, and in an alloy it also counts how the atoms share the space.", "Our own script averages the atoms' charges, and gives any maximum of the density on a bond between two like atoms of a non-metal or metalloid to those atoms.", "The values leave out spin–orbit coupling.", "The remaining notes are on the crystal's structure and ground state.", "Without spin–orbit coupling, the gap in r²SCAN+rVV10 of a compound of Pb, Bi or Po can be far wider than the real one, as it is in PbTe and Bi₂Te₃.", "With spin–orbit coupling a gap in r²SCAN+rVV10 is usually too narrow, so it needn't be nearer the real one than the gap without."], "values": {"mean_charges_e": {"Rb": 0.83, "Bi": 1.22, "Hg": 0.57, "I": -0.44}, "mean_basin_volumes_Å3": {"Rb": 30.3, "Bi": 24.7, "Hg": 23.1, "I": 53.3}}, "structure": {"cell": {"a": 7.85, "c": 7.685}, "sites": [["Rb", "1a", 0, 0, 0], ["Bi", "1d", "1/3", "2/3", 0.5], ["Hg", "1f", "2/3", "1/3", 0.5], ["I", "6l", 0.3762, 0.0062, 0.7331]], "relaxed_in": "r²SCAN+rVV10", "starting_structure": "a calculated one from the Alexandria database"}, "ground_state": {"method": "r²SCAN+rVV10", "program": "our DFT code", "energy_above_hull_meV_per_atom": 62, "magnetic_order": "none"}, "notes_on_the_results": {"notes": ["The basins leave out 3% of the cell, where the density is under 0.001 electrons per bohr³."]}, "run_times": {"this_property": ["Our DFT code, r²SCAN+rVV10 single point with Bader charges (9 atoms, 5×5×5 k-mesh): 36 s on 4 vCPUs (Intel Xeon)."]}}